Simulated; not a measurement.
{"formula": "CaMg3Zn3", "space_group": "P6_3/m", "property": "Bader charges", "method": {"name": "r²SCAN, with Bader's analysis of the density", "program": "our DFT code", "known_error": "In our tests on over 100 crystals, our DFT code's and VASP's mean charges of an element differed by 0.01 e in the median, and by about 0.3 e at most, in perchlorates, where our DFT code's match a calculation with all the electrons."}, "notes": ["A Bader charge is not an oxidation state: in a salt it's usually smaller, and in an alloy it also counts how the atoms share the space.", "Our own script averages the atoms' charges, and gives any maximum of the density on a bond between two like atoms of a non-metal or metalloid to those atoms.", "Electrons between the atoms, as in an electride, count as an atom's unless the density has a maximum there."], "values": {"mean_charges_e": {"Ca": 1.32, "Mg": 1.2, "Zn": -1.64}, "mean_basin_volumes_Å3": {"Ca": 14.0, "Mg": 10.9, "Zn": 32.2}}, "structure": {"cell": {"a": 8.478, "c": 4.608}, "sites": [["Ca", "2c", "1/3", "2/3", 0.25], ["Mg", "6h", 0.2547, 0.0239, 0.25], ["Zn", "6h", 0.4696, 0.4008, 0.25]], "relaxed_in": "r²SCAN", "starting_structure": "a calculated one from the Alexandria database"}, "ground_state": {"method": "r²SCAN", "program": "our DFT code", "energy_above_hull_meV_per_atom": 65, "magnetic_order": "none"}, "run_times": {"this_property": ["Our DFT code, r²SCAN single point with Bader charges (14 atoms, 396 k-points): 12 s on 16 vCPUs (AMD EPYC)."]}}